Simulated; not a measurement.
{"formula": "RbVO2(IO3)2", "space_group": "P-1", "property": "lattice thermal conductivity", "of": {"temperature_K": 600}, "method": {"name": "the phonons' Boltzmann equation with three-phonon, four-phonon and isotope scattering, and wave-like tunnelling between branches, on forces from r²SCAN", "program": "The DFT code, phono3py 4.13 and FourPhonon 1.3, with our own scripts for the force constants", "known_error": "In our tests near 300 K, some in PBEsol, crystals that were too anharmonic for this method or had imaginary modes came out at 0.3 to 4 times the measured value."}, "notes": ["An element's sites are numbered in the order in which the structure lists them.", "Wavevectors q are in the reciprocal axes of the conventional cell.", "The values leave out spin–orbit coupling.", "The remaining notes are on the crystal's structure and ground state.", "In a chromate or an alkali metal's vanadate, the gap in r²SCAN can be too wide, as four were by 15 to 23% in our tests."], "caution": "Some of these results are doubtful; see the notes after them.", "values": {"conductivity_W_per_m_K": null}, "structure": {"cell": {"a": 5.257, "b": 8.072, "c": 9.783, "alpha": 71.81, "beta": 91.01, "gamma": 88.88}, "sites": [["Rb", "2i", 0.2375, 0.3059, 0.4163], ["V", "2i", 0.2641, 0.8658, 0.8025], ["I", "2i", 0.1781, 0.3523, 0.9413], ["I", "2i", 0.2439, 0.8685, 0.2673], ["O", "2i", 0.0131, 0.0289, 0.6595], ["O", "2i", 0.0688, 0.1745, 0.1006], ["O", "2i", 0.1279, 0.5369, 0.1133], ["O", "2i", 0.1774, 0.2353, 0.8097], ["O", "2i", 0.2782, 0.6718, 0.4137], ["O", "2i", 0.304, 0.684, 0.7661], ["O", "2i", 0.424, 0.85, 0.9509], ["O", "2i", 0.5016, 0.0103, 0.671]], "relaxed_in": "r²SCAN", "starting_structure": "a measured one from the Crystallography Open Database"}, "ground_state": {"method": "r²SCAN", "program": "dft", "energy_above_hull_meV_per_atom": 0, "magnetic_order": "none"}, "notes_on_the_results": {"notes": ["The conductivity isn't settled, since at 600 K the calculated widths of its phonons are on average 9.3% of their frequencies, and we trust this perturbation theory only up to 8%. Without four-phonon scattering, whose calculated rates are unsure once they are so high, the mean width would be 6.0%. The fitted force constants give no imaginary phonon.", "The solution itself came to 0.70 W/(m K), as a mean over directions. That and the figures below may be far off, and count as no values. In our tests, crystals that were too anharmonic mostly came out at 0.4 to 0.9 times their measured conductivities, but CuI at 4 times. The force constants were fitted to the forces in 142 randomly displaced supercells, with Born charges found by perturbation theory with r²SCAN.", "By direction, the solution came to 0.87 W/(m K) along a, 0.74 along b and 0.49 along c, and its principal values are 0.48, 0.71 and 0.91. The lowest lies 9° from c.", "The heat capacity is 2.32 MJ/(m³ K). In displacements as large as classical thermal motion's, the cubic forces are 22% of the harmonic ones. The strongest bonds set that figure, which says little of a loosely held atom. Over all the modes, most of which carry little heat, the phonons' widths are on average 9.3% of their frequencies, and would be 6.0% without four-phonon scattering. Four-phonon collisions make 22% of the scattering of those that carry the heat.", "Half of the heat is carried by phonons below 38 cm⁻¹, and nine tenths below 470, in a spectrum that reaches 975 and whose widest gap runs from 540 to 628. Half is carried by free paths of over 2.4 nm, in modes that hold 1.2% of the heat capacity. Half is carried by phonons that are faster than 1.6 km/s, and half by those that live longer than 1.7 ps. These medians follow whichever modes still carry the heat, so more scattering can raise them.", "By frequency, in steps of 100 cm⁻¹ from zero, the shares of the heat are 74, 4, 6, 5, 2, 1, 2 and 3%, with 2% above 800. By branch, counted from the lowest at each wavevector, the first 6 carry 16, 19, 23, 3, 3 and 2%, and the other 66 together 34%.", "These are the 8 modes with the largest shares of the heat on this mesh of 225 wavevectors, each with its number of equivalent wavevectors, its frequency, speed and lifetime, and their joint share: branch 3 at q = (1/9, 0, 0), ×2, 29 cm⁻¹, 3.4 km/s, 6.0 ps, 4.0%; branch 3 at q = (0, 0, 1/5), ×2, 21 cm⁻¹, 3.0 km/s, 6.7 ps, 3.4%; branch 3 at q = (0, 1/5, 0), ×2, 28 cm⁻¹, 2.9 km/s, 4.3 ps, 2.4%; branch 2 at q = (1/9, 0, 0), ×2, 16 cm⁻¹, 2.2 km/s, 8.1 ps, 2.3%; branch 2 at q = (0, 1/5, 0), ×2, 18 cm⁻¹, 2.0 km/s, 6.8 ps, 1.8%; branch 3 at q = (1/9, 0, −1/5), ×2, 34 cm⁻¹, 3.3 km/s, 2.8 ps, 1.6%; branch 3 at q = (1/9, 1/5, 0), ×2, 40 cm⁻¹, 3.2 km/s, 2.5 ps, 1.4%; branch 3 at q = (−1/9, 1/5, 1/5), ×2, 35 cm⁻¹, 2.9 km/s, 3.0 ps, 1.3%. The modes nearest Γ also stand for the longer waves that the mesh misses, so their shares, and those of the lowest frequencies, depend on the mesh. The four-phonon rates are sampled at random, so the lifetime and share of a mode that is scattered mostly that way can be far off.", "It would be 15% higher without four-phonon scattering, the same with one isotope of each element, and the same by relaxation times, which treat every collision as resisting the flow. Tunnelling between modes gives 60% of it, or 0.42 W/(m K), which is left out of the shares of the heat above. Our own correction for the longest sound waves, which phono3py's mesh samples poorly, gives 6% of the conductivity. In grains of 100 nm, whose walls scatter every phonon, it is 0.68 W/(m K), or 97% as much. That includes 0.42 W/(m K) of tunnelling, which was calculated again with the walls' scattering added to the modes' widths. Of the heat in those grains, tunnelling aside, half is carried below 40 cm⁻¹ and nine tenths below 477, and the lowest three branches carry 55%. With tunnelling, the conductivity within such a grain is 0.84 W/(m K) along a, 0.72 along b and 0.48 along c. Tunnelling isn't calculated again for the mean values without four-phonon scattering and with one isotope of each element, but is held at 0.42 W/(m K).", "By the fitted force constants, the lowest optical mode at Γ is 49 cm⁻¹, with 37% of its kinetic energy on I (35% on I2), 28% on Rb, 25% on O and 10% on V; and the lowest mode of the waves that double the cell, at q = (0, 0, 1/2), is 21 cm⁻¹, moving the atoms mostly along b, with 54% of its kinetic energy on I (29% on I1 and 26% on I2), 26% on O and 11% on V. Under 40 cm⁻¹ the fit can be off by tens of cm⁻¹, and can hide a weak instability. A mode can be low because its atoms are heavy, so these shares needn't show which atom is held most loosely.", "At 600 K its phonons are strongly damped. Heat then also shifts their frequencies, which is left out, and can change the value by a third or more.", "A separate calculation of its harmonic spectrum, by frozen waves, found no imaginary mode at its own wavevectors."]}, "run_times": {"this_property": ["Drawing of randomly displaced supercells: 4 s on 4 vCPUs (AMD EPYC).", "r²SCAN single point, 146 runs: from 7 s (72 atoms, 4 k-points) to 51 s (120 atoms, 4 k-points) on 16 vCPUs, summing to 51 min.", "r²SCAN DFPT permittivity and Born charges with their ground state (24 atoms, 30 k-points, further k-points of its own for the field's response): 30 s on 16 vCPUs (Intel Xeon).", "phono3py and FourPhonon, phonon Boltzmann transport with three-phonon scattering and randomly sampled four-phonon processes, after a fit of force constants to given forces (24 atoms, 225 three-phonon q-points): 19 min on 16 vCPUs (Intel Xeon).", "Together these used 19 vCPU-hours."]}}